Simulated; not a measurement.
{"formula": "ScZr2Ag", "space_group": "Pmma", "property": "orbital make-up of the electronic states", "method": {"name": "r²SCAN, with Löwdin's projections of the states", "program": "our DFT code", "known_error": "In our tests on 61 crystals, our DFT code and VASP agreed within 0.05 eV on a centre and 1 point on a share nine times in ten, but another choice of orbitals often changes a share by 10 to 60% of itself, and typically moves a centre by 0.1 eV, or by 0.3 for an early metal's d and 0.7 for a metal's p."}, "notes": ["Our DFT code projects the states on free atoms' orbitals, made orthogonal by Löwdin's method, and our own script averages over energy, so counts and shares are approximate.", "A shell's centre is the mean energy of the middle 80% of its filled states, over all its element's atoms, and its marks are the means around their 10% and 90% points. Its count includes its share of the bonds, so a formally empty shell has one too.", "Energies are from the Fermi level, and states are counted down to −12 eV, or −17 for Sc 3d and Zr 4d. A shell may have gaps between its marks, so its centre is a mean and needn't be a level. Weight in a distant band can pull a mark far out, and the centre too.", "Densities of states are of both spins, and are converged to about 5%, except beside narrow peaks and in dips. Those at the Fermi level are averaged over about 0.1 eV, so beside a steep edge they take in its tail.", "The rest of the states lies in shells that aren't named, such as most elements' outer s, or in no orbital, as between the atoms. Most metals' empty p shells aren't projected on, so their neighbours' counts and shares take in part of that weight.", "The d shell of Sc is wide enough to take in part of the neighbours' states, so its weight in the filled states and at the Fermi level can be too high."], "structure": {"cell": {"a": 5.032, "b": 3.274, "c": 10.588}, "sites": [["Sc", "2e", 0.25, 0, 0.1372], ["Zr", "2e", 0.25, 0, 0.6684], ["Zr", "2f", 0.25, 0.5, 0.4069], ["Ag", "2f", 0.25, 0.5, 0.9045]], "relaxed_in": "r²SCAN", "starting_structure": "a calculated one from the Alexandria database"}, "values": {"filled_shells": {"Sc 3d": {"electrons_per_atom": 1.8, "centre_eV": -1.42, "lower_mark_eV": -4.7, "upper_mark_eV": -0.2}, "Zr 4d": {"electrons_per_atom": 3.1, "centre_eV": -1.47, "lower_mark_eV": -2.9, "upper_mark_eV": -0.3}, "Ag 4d": {"electrons_per_atom": 9.7, "centre_eV": -5.25, "lower_mark_eV": -5.7, "upper_mark_eV": -4.5}}, "states_at_the_fermi_level_per_eV_per_atom": 0.78, "mean_states_per_eV_per_atom_in_ranges_from_the_fermi_level": {"−1.5 to 0 eV": 0.91, "−0.3 to 0 eV": 0.87, "0 to 0.3 eV": 0.83, "0 to 1.5 eV": 1.31}, "shares_at_the_fermi_level_percent": {"Zr 4d": 49, "Sc 3d": 31, "Ag 4d": 2, "the rest": 18}, "states_at_the_fermi_level_per_eV_per_atom_of_its_element": {"Sc 3d": 0.98, "Zr 4d": 0.76, "Ag 4d": 0.072}}, "ground_state": {"method": "r²SCAN", "program": "our DFT code", "energy_above_hull_meV_per_atom": 44, "magnetic_order": "none"}, "notes_on_the_results": {"notes": ["Within 1.5 eV of the Fermi level the density of states, per eV and atom and averaged over about 0.1 eV, is highest (1.66) at +1.35 eV. Within 1.5 eV of the Fermi level it is lowest (0.70) at the lower end of that range."]}, "run_times": {"this_property": ["Our DFT code, r²SCAN single point with density of states (8 atoms, 308 k-points, 1,820-point k-mesh for the density of states): 23 s on 16 vCPUs (AMD EPYC)."]}}